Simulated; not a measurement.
{"formula": "C24H42Br2N2S2Si2", "space_group": "P-1", "property": "band gap", "method": {"name": "HSE06, without phonons or spin–orbit coupling, but for the values that name the coupling", "program": "dft", "known_error": ""}, "notes": ["HSE06's band edges were sought on its k-mesh, at points where the ground state's bands lie at or near their edges, and where its own levels pointed to a narrower gap. So a place that symmetry doesn't fix is usually taken from those bands, and is only rough.", "Coordinates of k are in the reciprocal axes of the conventional cell."], "structure": {"cell": {"a": 7.45, "b": 7.767, "c": 13.93, "alpha": 95.3, "beta": 91.71, "gamma": 118.28}, "sites": [["N", "2i", 0.1447, 0.2327, 0.3521], ["H", "2i", 0.0375, 0.1244, 0.822], ["H", "2i", 0.0121, 0.1171, 0.0639], ["H", "2i", 0.0875, 0.771, 0.1076], ["H", "2i", 0.1258, 0.4081, 0.6125], ["H", "2i", 0.0864, 0.4585, 0.0523], ["H", "2i", 0.1344, 0.2072, 0.6586], ["H", "2i", 0.1589, 0.7675, 0.2815], ["H", "2i", 0.1782, 0.3651, 0.8829], ["H", "2i", 0.1994, 0.929, 0.8154], ["H", "2i", 0.2287, 0.1973, 0.1461], ["H", "2i", 0.2591, 0.2462, 0.0248], ["H", "2i", 0.3047, 0.4505, 0.7097], ["H", "2i", 0.2802, 0.7872, 0.9542], ["H", "2i", 0.2782, 0.8514, 0.6472], ["H", "2i", 0.4048, 0.691, 0.8779], ["H", "2i", 0.39, 0.7465, 0.146], ["H", "2i", 0.4288, 0.7566, 0.6974], ["H", "2i", 0.4644, 0.6136, 0.0616], ["H", "2i", 0.4737, 0.5858, 0.1857], ["H", "2i", 0.5072, 0.9471, 0.9047], ["H", "2i", 0.4978, 1.0065, 0.7254], ["Si", "2i", 0.0145, 0.4211, 0.2206], ["C", "2i", 0.0058, 0.6595, 0.2481], ["C", "2i", 0.0323, 0.2611, 0.8427], ["C", "2i", 0.148, 0.3527, 0.6788], ["C", "2i", 0.1611, 0.3995, 0.3276], ["C", "2i", 0.1665, 0.4332, 0.1124], ["C", "2i", 0.166, 0.2376, 0.0854], ["C", "2i", 0.2399, 0.8109, 0.7999], ["C", "2i", 0.2831, 0.2663, 0.4257], ["C", "2i", 0.3637, 0.8087, 0.8892], ["C", "2i", 0.3672, 0.8579, 0.7124], ["C", "2i", 0.385, 0.6044, 0.1274], ["C", "2i", 0.4181, 0.4605, 0.4622], ["S", "2i", 0.3528, 0.6056, 0.3969], ["Br", "2i", 0.2775, 0.044, 0.4718]], "relaxed_in": "r²SCAN+rVV10", "starting_structure": "a measured one from the Crystallography Open Database"}, "values": {"band_gap_eV": 3.42, "gap_type": "indirect", "valence_top_at": "near k = (0.34, 0.32, −0.54)", "conduction_bottom_at": "zone-boundary point k = (0, 0, 0.5)", "least_direct_gap_eV": 3.48, "least_direct_gap_at": "near k = (0.22, −0.21, 0.36)", "band_gap_with_spin_orbit_eV": 3.42}, "ground_state": {"method": "r²SCAN+rVV10", "program": "dft", "energy_above_hull_meV_per_atom": 180, "band_gap_eV": 2.76, "magnetic_order": "none"}, "notes_on_the_results": {"notes": ["Spin–orbit coupling doesn't change the gap in r²SCAN on this structure, and so is taken not to change HSE06's."]}, "run_times": {"this_property": ["HSE06 single point with band energies (74 atoms, 18 k-points, bands at 8 k-points): 52 s on 32 vCPUs (Intel Xeon).", "r²SCAN single point, 2 runs (74 atoms): 6 s (18 k-points) and 16 s (75 k-points) on 16 vCPUs (AMD EPYC).", "r²SCAN single point with band energies, 2 runs (74 atoms, 18 k-points): 10 s (bands at 37 k-points) and 18 s (bands at 72 k-points) on 16 vCPUs (AMD EPYC).", "r²SCAN+SOC single point with band energies (74 atoms, 18 k-points, with a search for the band edges over many further k-points): 33 s on 16 vCPUs (Intel Xeon).", "Together these used 50 vCPU-minutes.", "Of these, the runs added for a study of the band edges with spin–orbit coupling (methods run: r²SCAN, r²SCAN+SOC) used 22 vCPU-minutes.", "A calculation may also rest on runs that weren't added for it."]}}